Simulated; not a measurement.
{"formula": "Sr5Nb4O15", "space_group": "P-3m1", "property": "band gap", "method": {"name": "HSE06, without phonons or spin–orbit coupling, but for the values that name the coupling", "program": "dft"}, "caution": "The crystal's structure or ground state is in some doubt; see the notes after the results.", "values": {"band_gap_eV": 4.06, "gap_type": "indirect", "valence_top_at": "A", "conduction_bottom_at": "Γ", "least_direct_gap_eV": 4.12, "least_direct_gap_at": "A", "band_gap_with_spin_orbit_eV": 4.05}, "measured": ["Measured on Sr5Nb4O15 (P-3c1): band gap 4.04 eV (powder, diffuse reflectance onset).", "Measured on Sr5Nb4O15 (P-3c1): optical gap 4.04 eV (at an unstated temperature, from the onset of diffuse reflectance, on a powder)."], "structure": {"cell": {"a": 5.666, "c": 11.502}, "sites": [["Sr", "1a", 0, 0, 0], ["Sr", "2d", "1/3", "2/3", 0.2183], ["Sr", "2d", "1/3", "2/3", 0.5629], ["Nb", "2c", 0, 0, 0.321], ["Nb", "2d", "1/3", "2/3", 0.894], ["O", "3e", 0.5, 0, 0], ["O", "6i", 0.1656, 0.8344, 0.8062], ["O", "6i", 0.169, 0.831, 0.3917]], "relaxed_in": "r²SCAN", "starting_structure": "a guess, made by putting other elements into another crystal's structure, and relaxing or resizing it with learned potentials"}, "ground_state": {"method": "r²SCAN", "program": "dft", "energy_above_hull_meV_per_atom": 15, "band_gap_eV": 3.14, "magnetic_order": "none"}, "notes_on_the_results": {"notes": ["At their nearest, the two edges' k-points lie 0.27 Å⁻¹ apart.", "The gap with spin–orbit coupling is HSE06's, less the 0.01 eV that the coupling takes from the gap in r²SCAN on this structure.", "The remaining notes are on the crystal's structure and ground state.", "The crystal lies 15 meV per atom above another structure of this formula, a measured one (COD 8101224) in space group P-3c1."], "on_the_method": {"known_error": "In our tests on 35 oxides of early transition metals to which it gave over 4 eV, HSE06's gap was always wider than the measured one, mostly an edge of absorption, by 1.0 eV on average."}}, "run_times": {"this_property": ["HSE06 single point with band energies (24 atoms, 36 k-points, bands at 3 k-points): 41 s on 16 vCPUs (Intel Xeon).", "r²SCAN+SOC single point with band energies (24 atoms, 36 k-points, with a search for the band edges over many further k-points): 20 s on 16 vCPUs (AMD EPYC).", "Together these used 16 vCPU-minutes.", "Of these, the runs added for a study of the band edges with spin–orbit coupling (methods run: r²SCAN+SOC) used 5.3 vCPU-minutes.", "A calculation may also rest on runs that weren't added for it."]}}